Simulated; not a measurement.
{"formula": "Ca3Mn2AmO8", "space_group": "P4mm", "property": "magnetic ground state among collinear orders", "method": {"name": "r²SCAN+U (U = 1.7 eV on Mn)", "program": "dft", "known_error": "On oxides and halides with a U in our tests, it told rightly whether a magnet has a net moment or is an antiferromagnet in 158 of 184, missed measured ordered moments by 0.3 μB on average, and gave an order to 10 of 11 that really have none."}, "notes": ["The moments are spins alone, and a site's is that within a sphere whose radius is about 0.4 of its atom's shortest bond.", "A label such as Mn1 counts that element's sites, in the structure's order.", "The values with spin–orbit coupling rest on a further run, with no atom moved and the spins started along c. All the others leave it out.", "The polarisation is averaged over about 0.1 eV.", "Moments that are too large can reverse the polarisation's sign, as they do in iron.", "Nearly all the compounds of Am from which the hull is built are copies of like elements' compounds, so a missing competing phase is likelier than usual.", "A partly filled 5f shell has several states in r²SCAN, and a calculation can end in one that is up to 0.1 eV per atom above the lowest, with another gap and another ranking of the magnetic orders. In our tests against measurement, r²SCAN bound trivalent americium too weakly, by about 0.8 eV for each Am atom, and tetravalent by 0.4. So it can make americium divalent where it really isn't.", "The moments on americium are the spins alone, without the orbital moment. In trivalent americium, the usual kind, the orbital moment cancels the spin, so americium may really have no moment."], "caution": "Some of these results are doubtful; see the notes after them.", "values": {"magnetic_order": "ferrimagnetic", "kind_of_order_is_decided_in_this_method": false, "net_moment_μB_per_formula_unit": 6.0, "magnetisation_T": 0.41, "site_moments_μB": {"Mn1": -2.98, "Mn2": 2.96, "Am": 5.3, "O4": -0.06}, "spin_polarisation_at_fermi_level_percent": 71, "with_spin_orbit": {"sizes_of_spin_moments_μB": {"Mn": 2.99, "Am": 5.09}, "net_spin_moment_μB_per_formula_unit": 5.77}, "without_it_on_the_same_k_points": {"sizes_of_spin_moments_μB": {"Mn": 2.98, "Am": 5.29}, "net_spin_moment_μB_per_formula_unit": 5.97}, "list_of_orders": [{"order": "the ground state's order (spins opposed in all of the Am–Mn1 pairs at 3.22 Å, none of the Am–Mn2 pairs at 4.22 Å and all of the Mn1–Mn2 pairs at 6.38 Å)", "energy_meV_per_magnetic_atom": -7.5}, {"order": "spins opposed in all of the Am–Mn1 pairs at 3.22 Å, none of the Am–Mn2 pairs at 4.22 Å and none of the Mn1–Mn2 pairs at 6.38 Å", "energy_meV_per_magnetic_atom": -7.3}, {"order": "spins opposed in all of the Am–Mn1 pairs at 3.22 Å, all of the Am–Mn2 pairs at 4.22 Å and all of the Mn1–Mn2 pairs at 6.38 Å", "energy_meV_per_magnetic_atom": -4.5}, {"order": "Am opposed to Mn (spins opposed in all of the Am–Mn1 pairs at 3.22 Å, all of the Am–Mn2 pairs at 4.22 Å and none of the Mn1–Mn2 pairs at 6.38 Å)", "energy_meV_per_magnetic_atom": -4.4}, {"order": "parallel spins", "energy_meV_per_magnetic_atom": 0}]}, "structure": {"cell": {"a": 3.792, "c": 11.778}, "sites": [["Ca", "1a", 0, 0, 0], ["Ca", "1a", 0, 0, 0.2761], ["Ca", "1b", 0.5, 0.5, 0.4863], ["Mn", "1a", 0, 0, 0.6288], ["Mn", "1b", 0.5, 0.5, 0.1377], ["Am", "1b", 0.5, 0.5, 0.7798], ["O", "1a", 0, 0, 0.4692], ["O", "1a", 0, 0, 0.8011], ["O", "1b", 0.5, 0.5, 0.299], ["O", "1b", 0.5, 0.5, 0.967], ["O", "2c", 0.5, 0, 0.1334], ["O", "2c", 0.5, 0, 0.6364]], "relaxed_in": "r²SCAN+U (U = 1.7 eV on Mn)", "starting_structure": "a guess, made by putting other elements into another crystal's structure, with its cell estimated from like compounds, by learned potentials and a fit to DFT's volumes"}, "ground_state": {"method": "r²SCAN+U", "program": "dft", "energy_above_hull_meV_per_atom": 52}, "notes_on_the_results": {"notes": ["By their coarse meshes of k-points, the list's energies can be several meV off.", "The magnetic order is undecided, since the lowest states are too close to rank with confidence. One of them has opposed spins and no net moment, and the values are for another. Spins are opposed in all of the Am–Mn1 pairs at 3.22 Å and in none of the Am–Am pairs at 3.79 Å. The pairs that O bridges at over 140° are Mn–O–Mn at 3.79 Å (175 to 177°), all parallel; Am–O–Mn at 4.22 Å (180°), all parallel; and Am–O–Am at 5.36 Å (169°), all parallel.", "This is the lowest state found from 24 collinear starts. The list's distances and energies, per Mn or Am atom, are from rougher runs with fewer k-points, on one structure close to the final one. With the two compared states relaxed and with the full k-points, this state lies 8.1 meV per Mn or Am atom below parallel spins. The list leaves out further states, from +4.0 up.", "The starting structure's symmetry leaves electrons in a partly filled degenerate level, so strains that split it were tried too, and led to this state. Parallel spins weren't found with the same distortion, so the small difference between the two may hold more than a coupling of the spins.", "The electrons with a U may settle in several states, and this is the lowest that a search found in this cell.", "r²SCAN puts the filled 5f levels of americium too high and the empty ones too low, which can close a gap, and then makes its magnetic order and spin polarisation unreliable.", "The crystal comes out as a metal with its U, which suits insulators: a U favours moments, and an order of charges or orbitals that would open a gap can be missed."]}}